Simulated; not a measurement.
{"material": "amorphous SiO₂/largely crystalline HfO₂ with an oxide layer of 50% La and 50% Sm", "family": "dipole layers between amorphous silica and largely crystalline hafnia", "design": {"dopant": "La", "codopant": "Sm", "share": 50}, "added_cations_1e14_per_cm2": {"La": 3.63, "Sm": 3.63}, "method": "Learned potentials made this structure. NEP89 quenched the two films, and PET-MAD relaxed them, and then, with every mass set to 25 u, melted the middle of the stack at 5000 K, held it at 3200 K for 4.5 ps, cooled it to 1400 K in 9 ps and then to 100 K, and relaxed it. r²SCAN in our DFT code at 500 eV (PAW, Γ point, dipole correction) then relaxed it for up to 12 steps, towards 0.12 eV/Å. Atoms tagged 0 stayed where the potentials put them, and those tagged 2 moved as one body. The undoped stacks' and crystalline oxides' values were calculated beforehand in our DFT code, with the same PAW files. A threshold shift is the vacuum step of a blank, which is the same stack with a layer of HfO₂, less this stack's. The learned potential is poor for open 4f shells, so it melted Y in place of Sm, and only the DFT relaxation tells the two apart. There Sm is trivalent, with its 4f electrons held in the core, so their levels are left out of the gap.", "check_against_measurements": "This method missed its check: for six elements, differences between mean shifts were 0.32 V off, where 0.25 was allowed and predicting no change gives 0.44. That supports a large change's direction, and not its size. The other quantities are unchecked. No measured shift was compared for Sm.", "limits": "There is no silicon channel, gate metal or fixed charge, and the layer was put at the interface by hand. The potentials have no explicit long-range electrostatics. PET-MAD's energies favour large dipoles more than r²SCAN's do, so it probably exaggerates differences between layers. The slab's free faces can set its gap. The melt's height is fixed by an assumed volume for each oxide, which the added thickness mostly repeats.", "note": "This is one small glass. Its step scatters from glass to glass by 0.6 to 1.2 V, depending on the layer, so only the mean of many is a prediction. A state's shares are as our DFT code divides it among the atoms, and another division would give other shares.", "caution": "Some of these results are doubtful; see the notes after them.", "zero_of_the_shifts": "The blank only adds HfO₂ to HfO₂, which should shift nothing, yet its vacuum step lies 0.26 ± 0.05 V from that of the stack with no layer, for an unknown cause. So the zero of these shifts is unsure by about that much, and those from the blank were mostly more negative than the measured ones.", "threshold_shift_of_all_cells_V": {"mean": -0.546, "standard_error": 0.072, "cells": 128, "mean_from_the_stack_with_no_layer": -0.282}, "r2SCAN": {"vacuum_step_hafnia_less_silica_eV": -2.263, "slab_gap_eV": 4.091, "highest_filled_state_shares": {"Si": 0.03, "O": 0.94, "Hf": 0.0, "Sm": 0.0, "La": 0.02}, "lowest_empty_state_shares": {"Si": 0.0, "O": 0.4, "Hf": 0.6, "Sm": 0.0, "La": 0.0}, "threshold_shift_V": 0.242, "largest_force_left_eV_per_angstrom": 0.063, "dopants": {"La": {"effective_coordination_number": 5.19, "oxygen_bond_angstrom": 2.396, "share_of_its_oxygens_on_Si": 0.71, "share_of_its_oxygens_on_Hf": 0.29}, "Sm": {"effective_coordination_number": 5.76, "oxygen_bond_angstrom": 2.341, "share_of_its_oxygens_on_Si": 0.37, "share_of_its_oxygens_on_Hf": 0.68}}, "Si_O_Si_bridges": 40, "oxygens_on_one_Si": 16, "O_O_bonds": 0}, "structure_from_the_learned_potentials": {"cell_angstrom": [10.5, 10.5, 29.0], "elements": "Si O O Si O O Si O O O O O O O O O O O Si Si O Si O O O O Si Si O O Si O O Si Si O Si O Si Si O O O O Si Si O O O O O O O Si Si O O O Si Si Si O O Si O O O Si O O O Si O Hf Hf O Hf O O O Hf O O Hf O O O O O O Hf Hf Hf O O O O Hf O Hf Hf O O Hf Hf O O Hf O Hf Hf O Hf O Hf O Hf O O O O O Hf O O Hf O O O Hf O O O O O O O O O O O Hf O Hf Sm O O O O O O O Sm O La O O La O Sm La La O Sm", "tags": "11011001011100100110111101100100010001010000011110010010001101101000101011122212211221222112121122221112122112222112111122112212112121122122111211111111111111111111", "positions_angstrom": [[2.407, 7.045, 10.754], [3.514, 6.456, 9.721], [6.627, 9.704, 5.181], [3.643, 0.856, 14.855], [8.791, 2.961, 14.403], [6.718, 4.893, 7.375], [4.509, 2.993, 8.088], [5.894, 2.913, 8.933], [7.6, 8.615, 7.473], [9.161, 0.515, 12.074], [6.637, 6.131, 12.17], [4.04, 9.915, 9.695], [5.556, 5.339, 5.038], [1.045, 4.351, 5.699], [1.603, 7.933, 9.668], [8.348, 3.036, 8.038], [1.243, 9.675, 5.312], [7.417, 4.769, 9.946], [0.003, 5.089, 11.444], [0.204, 8.68, 6.089], [2.86, 8.078, 11.899], [9.713, 7.261, 14.898], [5.209, 9.082, 18.113], [9.41, 7.694, 9.288], [4.457, 6.346, 7.158], [5.999, 7.467, 14.479], [5.848, 6.073, 13.595], [7.862, 9.688, 6.258], [9.864, 2.401, 6.002], [1.699, 1.918, 10.409], [4.021, 10.445, 8.198], [7.293, 3.114, 5.59], [2.915, 6.08, 5.065], [0.524, 2.642, 9.582], [3.371, 5.82, 8.22], [4.822, 3.277, 6.509], [7.117, 3.914, 8.619], [8.128, 9.932, 9.764], [1.555, 5.878, 5.954], [7.588, 6.096, 10.866], [3.652, 4.265, 8.638], [3.831, 10.454, 5.077], [1.917, 5.953, 7.536], [3.85, 1.557, 8.287], [6.113, 4.17, 6.036], [9.324, 0.301, 10.502], [7.098, 7.396, 9.967], [0.062, 4.26, 12.855], [4.9, 1.823, 14.456], [1.891, 1.73, 5.93], [5.171, 9.845, 7.216], [9.728, 1.619, 9.659], [8.015, 0.734, 6.747], [0.844, 2.901, 6.435], [9.739, 4.274, 14.262], [9.223, 9.119, 5.58], [2.683, 10.059, 7.362], [0.941, 3.118, 8.048], [0.242, 8.573, 9.227], [7.966, 8.446, 9.076], [2.395, 0.167, 5.876], [1.378, 5.966, 11.412], [2.409, 1.973, 14.962], [8.362, 2.306, 6.568], [0.176, 9.829, 10.28], [4.749, 7.971, 5.159], [0.517, 7.113, 5.697], [4.431, 6.442, 5.543], [9.15, 6.01, 11.386], [0.293, 8.938, 7.696], [0.021, 4.047, 10.236], [5.069, 9.499, 5.617], [5.07, 0.231, 20.244], [6.444, 2.046, 19.815], [1.138, 2.44, 16.471], [3.699, 9.098, 22.143], [4.816, 7.349, 22.431], [6.181, 0.346, 23.904], [10.337, 5.506, 18.328], [3.697, 5.603, 22.143], [4.814, 0.348, 22.429], [10.326, 9.024, 18.304], [7.795, 5.554, 18.306], [7.48, 9.092, 23.532], [3.699, 2.1, 22.141], [0.842, 7.257, 14.863], [8.949, 5.595, 22.143], [6.225, 2.092, 21.945], [8.624, 0.342, 23.954], [7.573, 3.806, 20.194], [9.053, 7.345, 18.574], [2.231, 9.096, 23.536], [1.103, 5.433, 19.936], [3.375, 3.85, 23.955], [2.387, 0.435, 20.024], [4.947, 5.587, 18.363], [8.624, 3.841, 23.953], [4.814, 3.851, 22.429], [8.629, 7.344, 23.96], [7.476, 2.092, 23.53], [3.98, 7.401, 18.252], [7.626, 7.373, 20.059], [4.2, 6.01, 13.393], [2.228, 2.098, 23.531], [3.956, 3.726, 18.284], [0.932, 3.849, 23.905], [8.95, 9.092, 22.142], [1.069, 9.27, 19.833], [4.912, 3.719, 16.525], [10.068, 7.344, 22.435], [10.064, 3.844, 22.43], [0.979, 9.087, 21.952], [7.479, 5.593, 23.532], [2.334, 3.815, 19.753], [6.484, 9.116, 19.759], [3.38, 7.351, 23.962], [1.223, 2.068, 19.809], [5.041, 7.381, 20.224], [3.341, 7.031, 16.372], [7.76, 8.874, 18.007], [6.227, 9.09, 21.948], [6.187, 7.344, 23.905], [3.794, 0.223, 18.442], [2.297, 6.42, 18.774], [6.182, 3.847, 23.903], [2.228, 5.599, 23.535], [7.578, 0.365, 19.708], [0.975, 2.092, 21.947], [5.064, 3.824, 20.217], [8.918, 3.908, 18.75], [6.226, 5.594, 21.947], [2.442, 1.833, 17.97], [0.977, 5.592, 21.949], [10.286, 3.814, 20.341], [10.442, 0.902, 16.021], [3.374, 0.35, 23.954], [8.948, 2.091, 22.139], [10.356, 0.424, 20.198], [0.937, 7.343, 23.91], [0.933, 0.348, 23.905], [7.752, 2.426, 17.988], [6.364, 5.602, 19.835], [0.002, 7.336, 20.265], [10.064, 0.343, 22.43], [7.252, 8.638, 15.86], [0.306, 4.155, 15.524], [5.03, 1.939, 18.372], [2.426, 4.195, 16.885], [3.277, 10.347, 13.62], [9.176, 7.244, 16.461], [2.665, 8.957, 18.616], [9.0, 8.628, 14.361], [9.035, 0.389, 17.928], [7.685, 0.274, 15.744], [2.537, 10.471, 11.2], [10.411, 2.435, 18.21], [6.132, 4.664, 14.349], [3.291, 8.025, 14.226], [9.131, 5.811, 14.342], [1.334, 6.045, 16.697], [3.769, 4.055, 14.657], [6.736, 2.679, 15.705], [3.817, 0.045, 16.258], [9.256, 0.498, 14.233]]}, "structure_after_r2SCAN": {"cell_angstrom": [10.5, 10.5, 29.0], "elements": "Si O O Si O O Si O O O O O O O O O O O Si Si O Si O O O O Si Si O O Si O O Si Si O Si O Si Si O O O O Si Si O O O O O O O Si Si O O O Si Si Si O O Si O O O Si O O O Si O Hf Hf O Hf O O O Hf O O Hf O O O O O O Hf Hf Hf O O O O Hf O Hf Hf O O Hf Hf O O Hf O Hf Hf O Hf O Hf O Hf O O O O O Hf O O Hf O O O Hf O O O O O O O O O O O Hf O Hf Sm O O O O O O O Sm O La O O La O Sm La La O Sm", "tags": "11011001011100100110111101100100010001010000011110010010001101101000101011122212211221222112121122221112122112222112111122112212112121122122111211111111111111111111", "positions_angstrom": [[2.351, 6.968, 10.712], [3.526, 6.444, 9.727], [6.627, 9.704, 5.181], [3.524, 0.82, 14.734], [8.618, 2.915, 14.288], [6.718, 4.893, 7.375], [4.509, 2.993, 8.088], [5.891, 2.916, 8.937], [7.6, 8.615, 7.473], [9.177, 0.582, 11.929], [6.592, 6.094, 12.121], [4.045, 9.894, 9.684], [5.556, 5.339, 5.038], [1.045, 4.351, 5.699], [1.517, 7.76, 9.593], [8.348, 3.036, 8.038], [1.243, 9.675, 5.312], [7.417, 4.761, 9.941], [-0.063, 5.043, 11.392], [0.204, 8.68, 6.089], [2.724, 8.066, 11.824], [9.526, 7.192, 14.747], [5.118, 8.972, 17.935], [9.359, 7.639, 9.238], [4.457, 6.346, 7.158], [5.736, 7.407, 14.329], [5.68, 6.008, 13.452], [7.862, 9.688, 6.258], [9.864, 2.401, 6.002], [1.655, 1.96, 10.43], [4.021, 10.445, 8.198], [7.293, 3.114, 5.59], [2.915, 6.08, 5.065], [0.492, 2.629, 9.546], [3.371, 5.82, 8.22], [4.822, 3.277, 6.509], [7.117, 3.914, 8.619], [8.118, 9.904, 9.726], [1.555, 5.878, 5.954], [7.568, 6.095, 10.84], [3.652, 4.265, 8.638], [3.831, 10.454, 5.077], [1.917, 5.953, 7.536], [3.85, 1.557, 8.287], [6.113, 4.17, 6.036], [9.345, 0.27, 10.384], [7.059, 7.394, 9.96], [-0.034, 4.202, 12.798], [4.763, 1.784, 14.294], [1.891, 1.73, 5.93], [5.171, 9.845, 7.216], [9.774, 1.525, 9.477], [8.015, 0.734, 6.747], [0.844, 2.901, 6.435], [9.583, 4.213, 14.16], [9.223, 9.119, 5.58], [2.683, 10.059, 7.362], [0.941, 3.118, 8.048], [0.203, 8.492, 9.196], [7.933, 8.42, 9.056], [2.395, 0.167, 5.876], [1.353, 5.851, 11.358], [2.286, 1.919, 14.858], [8.362, 2.306, 6.568], [0.167, 9.746, 10.252], [4.749, 7.971, 5.159], [0.517, 7.113, 5.697], [4.431, 6.442, 5.543], [9.128, 6.026, 11.367], [0.293, 8.938, 7.696], [-0.119, 3.992, 10.194], [5.069, 9.499, 5.617], [4.927, 0.114, 20.096], [6.315, 1.955, 19.672], [1.015, 2.4, 16.357], [3.563, 8.988, 21.997], [4.68, 7.24, 22.286], [6.045, 0.237, 23.759], [10.191, 5.4, 18.242], [3.561, 5.493, 21.998], [4.678, 0.238, 22.284], [10.271, 8.848, 18.15], [7.656, 5.463, 18.177], [7.344, 8.982, 23.387], [3.563, 1.991, 21.996], [0.653, 7.227, 14.63], [8.813, 5.486, 21.998], [6.089, 1.983, 21.8], [8.488, 0.232, 23.809], [7.441, 3.719, 20.083], [8.93, 7.232, 18.48], [2.095, 8.987, 23.391], [0.984, 5.323, 19.804], [3.239, 3.74, 23.81], [2.263, 0.34, 19.88], [4.809, 5.495, 18.232], [8.488, 3.731, 23.808], [4.678, 3.741, 22.284], [8.492, 7.234, 23.815], [7.34, 1.982, 23.385], [3.853, 7.31, 18.102], [7.49, 7.255, 19.96], [4.048, 5.918, 13.174], [2.092, 1.989, 23.386], [3.822, 3.629, 18.134], [0.796, 3.739, 23.76], [8.814, 8.982, 21.997], [0.97, 9.151, 19.684], [4.764, 3.636, 16.395], [9.932, 7.234, 22.289], [9.928, 3.734, 22.285], [0.843, 8.977, 21.807], [7.343, 5.483, 23.387], [2.198, 3.716, 19.614], [6.351, 9.012, 19.634], [3.244, 7.241, 23.817], [1.102, 1.966, 19.667], [4.903, 7.294, 20.084], [3.215, 6.947, 16.233], [7.667, 8.768, 17.953], [6.091, 8.98, 21.803], [6.051, 7.234, 23.76], [3.677, 0.142, 18.289], [2.17, 6.388, 18.709], [6.046, 3.737, 23.758], [2.092, 5.489, 23.39], [7.429, 0.272, 19.624], [0.839, 1.982, 21.802], [4.928, 3.722, 20.078], [8.779, 3.817, 18.638], [6.09, 5.484, 21.802], [2.323, 1.75, 17.838], [0.84, 5.483, 21.804], [10.151, 3.7, 20.216], [10.376, 0.82, 15.907], [3.238, 0.24, 23.809], [8.812, 1.982, 21.994], [10.239, 0.298, 20.033], [0.801, 7.234, 23.765], [0.797, 0.239, 23.76], [7.603, 2.354, 17.877], [6.227, 5.507, 19.695], [-0.151, 7.232, 20.15], [9.928, 0.233, 22.285], [6.983, 8.573, 15.794], [0.128, 4.079, 15.434], [4.908, 1.846, 18.234], [2.278, 4.13, 16.769], [3.139, 10.294, 13.528], [9.103, 7.145, 16.349], [2.57, 8.887, 18.457], [8.759, 8.534, 14.241], [8.943, 0.294, 17.803], [7.524, 0.23, 15.683], [2.51, 10.487, 11.138], [10.292, 2.374, 18.082], [5.956, 4.627, 14.251], [3.184, 7.971, 14.091], [8.947, 5.728, 14.241], [1.123, 6.043, 16.553], [3.622, 4.014, 14.516], [6.588, 2.595, 15.578], [3.742, 0.0, 16.121], [9.138, 0.421, 14.105]]}, "notes_on_the_results": {"known_limit": "Where our DFT code holds a lanthanide's 4f shell in the core, it uses pslibrary's PAW files with an added f projector. That projector was set by agreement with VASP, so a repeat in VASP isn't wholly independent. "}, "run_times": ["melt and quench of 2 cells with the learned potential PET-MAD, 64 runs (164 atoms): 2,513 to 6,662 s each on 4 vCPUs (AMD EPYC, Intel Xeon).", "r²SCAN relaxation in our DFT code, 128 runs (164 atoms): 166 to 1,082 s each on 16 vCPUs (AMD EPYC, Intel Xeon).", "HSE06 single point in our DFT code, 4 runs (164 atoms): 564 to 1,004 s each on 16 vCPUs (AMD EPYC, Intel Xeon)."]}